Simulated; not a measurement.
{"formula": "ZnF2", "space_group": "P4_2/mnm", "property": "the elastic constants, and the bulk, shear and Young's moduli", "method": {"name": "small strains, starting from the crystal as relaxed in PBE", "program": "our DFT code", "run_in": "PBE", "as_run": ["Our DFT code strained the relaxed crystal, in PBE."], "in_general": "The cell is strained slightly along each independent direction, its atoms are relaxed, and the elastic constants are read from the stresses, in the ground state's own method and magnetic order. The moduli are Hill's means for a dense polycrystal at 0 K. They say how a perfect crystal gives at first, and nothing of when it yields or breaks. Our DFT code, VASP or ABINIT gives the forces and stresses, and our own scripts fit the constants to them. Outside our DFT code they also relax the atoms, and they correct VASP's stress for its cutoff."}, "notes": ["Our DFT code strained the relaxed crystal, in PBE."], "values": {"bulk_modulus_in_GPa": 96, "shear_modulus_in_GPa": 34, "Young's_modulus_in_GPa": 91}, "structure": {"cell": {"a": 4.801, "c": 3.174}, "sites": [["Zn", "2a", 0, 0, 0], ["F", "4f", 0.3044, 0.3044, 0]], "relaxed_in": "PBE", "starting_structure": "a measured one from the Crystallography Open Database"}, "notes_on_the_results": {"notes": ["Elastic constants in GPa (atoms relaxed under strains of about 1%, x along a and y in the plane of a and b): C₁₁ = 111, C₁₂ = 79.0, C₁₃ = 81.6, C₃₃ = 180, C₄₄ = 31.7, C₆₆ = 72.3.", "A polycrystal, by Hill's mean: bulk modulus 95.8 GPa, shear modulus 33.7 GPa, Young's modulus 90.5 GPa, Poisson's ratio 0.34."]}, "run_times": {"this_calculation": ["Our DFT code, PBE relaxation in a fixed cell for the elastic constants, 4 runs (6 atoms, 250 k-points): from 6 s (3 steps) to 10 s (4 steps) on 4 vCPUs (Intel Xeon), summing to 33 s."]}}